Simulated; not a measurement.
{"formula": "CaPtCl6", "space_group": "C2/c", "property": "orbital make-up of the electronic states", "method": {"name": "r²SCAN+rVV10, with Löwdin's projections of the states", "program": "our DFT code", "known_error": "In our tests on 61 crystals, our DFT code and VASP agreed within 0.05 eV on a centre and 1 point on a share nine times in ten, but another choice of orbitals often changes a share by 10 to 60% of itself, and typically moves a centre by 0.1 eV, or by 0.3 for an early metal's d and 0.7 for a metal's p."}, "notes": ["Our DFT code projects the states on free atoms' orbitals, made orthogonal by Löwdin's method, and our own script averages over energy, so counts and shares are approximate.", "A shell's centre is the mean energy of the middle 80% of its filled states, over all its element's atoms, and its marks are the means around their 10% and 90% points. Its count includes its share of the bonds, so a formally empty shell has one too.", "Energies are from the valence-band top, and states are counted down to −12 eV, or −17 for Cl 3p. A shell may have gaps between its marks, so its centre is a mean and needn't be a level. Weight in a distant band can pull a mark far out, and the centre too.", "The shares of the highest filled and the lowest empty state are means over any states that are degenerate with them. Those within 0.3 eV can differ, since a flatter band nearby can outweigh that state.", "The rest of the states lies in shells that aren't named, such as most elements' outer s, or in no orbital, as between the atoms. Most metals' empty p shells aren't projected on, so their neighbours' counts and shares take in part of that weight.", "The empty d shell of Ca is projected on for the shares, and not for the counts.", "The d shell of Ca is wide enough to take in part of the neighbours' states, so its weight in the filled states can be too high.", "These states are calculated without spin–orbit coupling, which would split Pt 5d.", "The remaining notes are on the crystal's structure and ground state.", "In our tests on compounds of Rh, Ir, Pd, Pt or Au with oxygen or a halogen, the gap in r²SCAN+rVV10 was typically 30 to 50% narrower than HSE06's, which may itself be too wide."], "structure": {"cell": {"a": 10.211, "b": 7.514, "c": 9.985, "beta": 89.82}, "sites": [["Ca", "4e", 0, 0.0186, 0.25], ["Pt", "4c", 0.25, 0.25, 0], ["Cl", "8f", 0.0566, 0.3331, 0.1057], ["Cl", "8f", 0.1565, 0.2927, 0.7909], ["Cl", "8f", 0.1701, 0.0406, 0.4988]], "relaxed_in": "r²SCAN+rVV10", "starting_structure": "a calculated one from the Alexandria database"}, "values": {"filled_shells": {"Pt 5d": {"electrons_per_atom": 8.0, "centre_eV": -3.46, "lower_mark_eV": -5.1, "upper_mark_eV": -0.4}, "Cl 3p": {"electrons_per_atom": 5.4, "centre_eV": -2.04, "lower_mark_eV": -4.7, "upper_mark_eV": -0.4}}, "shares_within_0.3_eV_of_the_valence_band_top_percent": {"Cl 3p": 74, "Pt 5d": 24, "Ca 3d": 1, "the rest": 1}, "shares_within_0.3_eV_of_the_conduction_band_bottom_percent": {"Cl 3p": 55, "Pt 5d": 39, "Ca 3d": 1, "the rest": 5}, "shares_of_the_highest_filled_state_percent": {"Cl 3p": 67, "Pt 5d": 31, "Ca 3d": 1, "the rest": 1}, "shares_of_the_lowest_empty_state_percent": {"Cl 3p": 53, "Pt 5d": 41, "Ca 3d": 1, "the rest": 5}}, "ground_state": {"method": "r²SCAN+rVV10", "program": "our DFT code", "energy_above_hull_meV_per_atom": 0, "magnetic_order": "none"}, "run_times": {"this_property": ["Our DFT code, r²SCAN+rVV10 single point with density of states, 2 runs (16 atoms, 48 k-points, 486-point k-mesh for the density of states): 20 to 30 s each on 16 vCPUs.", "Of these, the runs added for the analysis of the shells (methods run: r²SCAN+rVV10) used 5.3 vCPU-minutes.", "Of these, the runs added for the analysis of the band edges (methods run: r²SCAN+rVV10) used 8.0 vCPU-minutes.", "A calculation may also rest on runs that weren't added for it."]}}